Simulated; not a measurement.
{"formula": "Ag2PdRuF8", "space_group": "P-1", "property": "phonon spectrum", "method": {"name": "harmonic phonons by finite displacements in r²SCAN", "program": "The DFT code for the forces and phonopy 4.13 for the interpolation, with our own scripts for the force constants and sums", "known_error": "In our tests of r²SCAN on magnetic insulators, mostly with a U, the highest optical frequency at Γ, without any longitudinal shift, was typically 1% from the measured one and at worst 35% (17 crystals), and the entropy, which lacks the spins' part, up to 22% too low (4)."}, "notes": ["The force constants are from frozen waves at 8 distinct wavevectors, on a superlattice that is at least 9 Å across.", "The LO–TO splitting is from Born charges and ε∞ found by perturbation theory with PBEsol+U, on the crystal as relaxed in PBEsol+U, with a U of 3.5 eV on Ru, so the longitudinal modes and the highest frequency are less sure than the rest.", "The optical frequencies at Γ are without the shift of the longitudinal modes.", "On a superlattice under 10 Å across the displacements may be off by 5% or more, since it has few of the long waves on which they rest.", "The sums over the modes are given whether or not the crystal survives to each temperature, and leave out anharmonicity, thermal expansion and the spins' part.", "An instability between the calculated wavevectors could be missed, as could a weak one to a uniform strain.", "The Debye temperature is that of a Debye spectrum with the same mean frequency, and can lie far from the usual one, which rests on the sound waves.", "The dispersion's lines are in the reciprocal axes of the conventional cell, and run from Γ up to the wave that doubles the primitive cell. A point with * is interpolated, which is least sure for the lowest branches, and can make a real mode imaginary. At ζ = 0 the longitudinal modes have their shift for that direction. On a superlattice under 10 Å across, a low mode with * can be off by half or more, as one was in our test of HfVGe.", "Wavevectors q are in the reciprocal axes of the conventional cell.", "The remaining notes are on the crystal's structure and ground state.", "r²SCAN can choose the wrong magnetic order, or give one to a crystal that really has none."], "caution": "The crystal's structure or ground state is in some doubt; see the notes after the results.", "structure": {"cell": {"a": 4.75, "b": 5.235, "c": 7.03, "alpha": 87.22, "beta": 90.59, "gamma": 87.19}, "sites": [["Ag", "2i", 0.4451, 0.5186, 0.7444], ["Pd", "1a", 0, 0, 0], ["Ru", "1b", 0, 0, 0.5], ["F", "2i", 0.148, 0.1227, 0.7407], ["F", "2i", 0.1112, 0.2962, 0.3497], ["F", "2i", 0.3007, 0.7296, 1.0144], ["F", "2i", 0.3385, 0.8036, 0.4614]], "relaxed_in": "r²SCAN", "starting_structure": "a calculated one from the Alexandria database"}, "values": {"has_imaginary_modes": false, "highest_frequency_cm-1": 622, "optical_frequencies_at_gamma_cm-1": [51, 57, 61, 68, 89, 96, 103, 110, 127, 129, 149, 155, 175, 188, 193, 208, 227, 238, 240, 260, 265, 275, 300, 320, 436, 438, 480, 492, 498, 508, 557, 569, 572], "highest_longitudinal_frequency_at_gamma_cm-1": 618, "frequencies_at_zone_boundary_cm-1": {"q = (1/2, 1/2, 1/2)": [19, 32, 49, 49, 59, 67, 79, 84, 91, 97, 108, 118, 121, 131, 151, 169, 186, 202, 208, 228, 230, 242, 253, 282, 285, 289, 380, 381, 464, 481, 504, 505, 510, 562, 566, 583], "q = (0, 1/2, 1/2)": [22, 35, 49, 57, 62, 64, 74, 81, 92, 114, 115, 120, 134, 147, 154, 180, 188, 193, 198, 225, 229, 251, 256, 269, 278, 282, 379, 380, 445, 467, 500, 510, 538, 545, 563, 613], "q = (1/2, 1/2, 0)": [22, 26, 37, 42, 48, 56, 72, 89, 96, 112, 113, 123, 124, 130, 137, 173, 184, 199, 209, 230, 231, 251, 263, 270, 286, 308, 324, 431, 466, 478, 500, 500, 510, 564, 567, 584], "q = (0, 0, 1/2)": [24, 37, 40, 52, 63, 70, 72, 77, 94, 104, 104, 123, 137, 145, 158, 181, 189, 194, 206, 224, 227, 235, 260, 264, 282, 286, 381, 383, 438, 489, 499, 503, 515, 566, 569, 576], "q = (1/2, 0, 1/2)": [33, 38, 40, 55, 56, 68, 77, 87, 88, 102, 117, 122, 130, 136, 153, 156, 195, 198, 205, 220, 237, 252, 256, 277, 279, 286, 380, 380, 442, 467, 499, 509, 534, 558, 567, 605], "q = (1/2, 0, 0)": [35, 48, 53, 60, 61, 70, 72, 75, 84, 87, 114, 114, 121, 134, 151, 177, 199, 208, 209, 229, 237, 249, 257, 261, 282, 308, 323, 433, 441, 470, 485, 507, 531, 558, 568, 611], "q = (0, 1/2, 0)": [43, 44, 47, 58, 62, 64, 67, 70, 85, 102, 109, 114, 132, 152, 156, 176, 194, 210, 214, 222, 235, 238, 260, 260, 278, 304, 321, 433, 447, 470, 484, 508, 529, 546, 565, 622]}, "dispersion_cm-1": {"(ζ, 0, 0)": {"ζ = 0": [0, 0, 0, 51, 57, 61, 72, 89, 96, 106, 111, 127, 134, 149, 155, 175, 188, 195, 209, 228, 238, 240, 260, 265, 275, 301, 320, 437, 438, 480, 492, 503, 513, 566, 569, 604], "ζ = 1/4*": [23, 36, 45, 53, 58, 63, 72, 81, 84, 103, 113, 122, 131, 138, 150, 177, 195, 198, 216, 219, 240, 247, 255, 267, 277, 304, 323, 430, 444, 474, 486, 508, 522, 562, 569, 607], "ζ = 1/2": [35, 48, 53, 60, 61, 70, 72, 75, 84, 87, 114, 114, 121, 134, 151, 177, 199, 208, 209, 229, 237, 249, 257, 261, 282, 308, 323, 433, 441, 470, 485, 507, 531, 558, 568, 611]}, "(0, ζ, 0)": {"ζ = 0": [0, 0, 0, 51, 57, 61, 69, 89, 96, 103, 111, 127, 138, 149, 155, 175, 188, 194, 208, 227, 238, 241, 260, 265, 275, 300, 320, 436, 438, 480, 492, 505, 511, 557, 569, 611], "ζ = 1/4*": [23, 29, 48, 54, 56, 65, 69, 79, 81, 104, 113, 126, 134, 148, 156, 176, 193, 201, 210, 222, 238, 241, 258, 266, 275, 301, 321, 434, 443, 475, 485, 508, 522, 550, 567, 617], "ζ = 1/2": [43, 44, 47, 58, 62, 64, 67, 70, 85, 102, 109, 114, 132, 152, 156, 176, 194, 210, 214, 222, 235, 238, 260, 260, 278, 304, 321, 433, 447, 470, 484, 508, 529, 546, 565, 622]}, "(0, 0, ζ)": {"ζ = 0": [0, 0, 0, 51, 57, 61, 68, 92, 96, 103, 113, 127, 129, 149, 155, 176, 188, 193, 208, 227, 238, 240, 260, 269, 278, 300, 320, 436, 438, 480, 492, 498, 525, 568, 569, 580], "ζ = 1/4*": [11, 22, 43, 53, 60, 63, 66, 85, 90, 101, 116, 121, 131, 148, 165, 172, 189, 196, 206, 224, 233, 239, 260, 267, 279, 293, 341, 419, 438, 487, 494, 499, 521, 567, 569, 578], "ζ = 1/2": [24, 37, 40, 52, 63, 70, 72, 77, 94, 104, 104, 123, 137, 145, 158, 181, 189, 194, 206, 224, 227, 235, 260, 264, 282, 286, 381, 383, 438, 489, 499, 503, 515, 566, 569, 576]}}, "density_of_states": {"bin_width_cm-1": 40, "percent_of_modes": [5, 16, 12, 9, 7, 10, 10, 4, 2, 2, 2, 5, 7, 3, 6, 1]}, "mean_frequency_cm-1": 244, "mean_frequency_by_element_cm-1": {"Ag": 83, "Pd": 175, "Ru": 264, "F": 291}, "debye_temperature_of_the_mean_frequency_K": 468, "widest_gap_cm-1": 12, "branch_groups": [{"branches": 26, "range_cm-1": [0, 308], "kinetic_energy_percent": {"F": 59, "Ag": 23}}, {"branches": 7, "range_cm-1": [320, 539], "kinetic_energy_percent": {"F": 89}}, {"branches": 3, "range_cm-1": [545, 622], "kinetic_energy_percent": {"F": 80, "Ru": 20}}], "zero_point_energy_meV_per_atom": 45.4, "vibrational_free_energy_meV_per_atom": {"50 K": 44, "100 K": 40, "200 K": 22, "298 K": -5, "600 K": -128, "1000 K": -349}, "vibrational_entropy_J_per_K_mol_atoms": {"50 K": 4.9, "100 K": 11.6, "200 K": 22.5, "298 K": 30.6, "600 K": 46.6, "1000 K": 59.0}, "isochoric_heat_capacity_J_per_K_mol_atoms": {"50 K": 7.0, "100 K": 12.7, "200 K": 18.8, "298 K": 21.5, "600 K": 23.9, "1000 K": 24.6}, "isochoric_specific_heat_at_298_K_J_per_g_K": 0.448, "mean_on_site_force_constant_N_per_m": {"Ag": 58, "Pd": 326, "Ru": 660, "F": 126}, "rms_displacement_along_one_axis_at_298_K_Å": {"Ag": 0.156, "Pd": 0.133, "Ru": 0.114, "F": 0.176}, "rms_displacement_along_one_axis_at_0_K_Å": {"Ag": 0.05, "Pd": 0.043, "Ru": 0.038, "F": 0.073}, "rms_displacement_by_axis_at_298_K_Å": {"Ag": {"a": 0.168, "b": 0.149, "c": 0.152}, "Pd": {"a": 0.149, "b": 0.145, "c": 0.103}, "Ru": {"a": 0.119, "b": 0.121, "c": 0.101}, "F": {"a": 0.188, "b": 0.19, "c": 0.152}}}, "ground_state": {"method": "r²SCAN", "program": "dft", "energy_above_hull_meV_per_atom": 36, "magnetic_order": "antiferromagnetic"}, "notes_on_the_results": {"notes": ["The zone's boundary is listed only where a wave doubles the cell. The softest mode there has 48% of its kinetic energy on Ag, 32% on F and 20% on Pd. F moves furthest.", "The forces are those of its calculated antiferromagnetic order at 0 K.", "The remaining notes are on the crystal's structure and ground state.", "Without a U, the gap in r²SCAN of a compound with moments on an open d shell can be several times too narrow.", "The ground state leaves out spin–orbit coupling, which is strong on Ru, and can change or remove the moments, and with them the order and any gap."]}, "run_times": {"this_property": ["r²SCAN single point, 180 runs (spin-polarised): from 67 s (24 atoms, 192 k-points) to 6.5 min (48 atoms, 96 k-points) on 16 vCPUs, summing to 11 h.", "PBEsol+U single point, 3 runs (24 atoms, spin-polarised): from 14 s (36 k-points) to 39 s (128 k-points) on 16 vCPUs, summing to 69 s.", "PBEsol+U single point, 2 runs (24 atoms, 16 k-points, spin-polarised, light settings): 19 to 21 s each on 4 vCPUs (AMD EPYC).", "PBEsol+U search for the lowest filling of the orbitals, 2 runs (24 atoms, 12 k-points, spin-polarised, light settings): 14 s to 1.8 min each on 4 vCPUs (AMD EPYC).", "PBEsol+U relaxation (24 atoms, 54 k-points, spin-polarised, 9 steps): 49 s on 16 vCPUs (AMD EPYC).", "PBEsol+U single point with band energies, 2 runs (24 atoms, 128 k-points, spin-polarised): 47 s (bands at 225 k-points) and 64 s (bands at 107 k-points) on 16 vCPUs (AMD EPYC).", "PBEsol+U DFPT permittivity and Born charges with their ground state (24 atoms, 128 k-points, further k-points of its own for the field's response, spin-polarised): 4.5 min on 16 vCPUs (AMD EPYC).", "phonopy, phonon spectrum and thermal properties from given force constants (12 atoms): 4 s on 4 vCPUs (AMD EPYC).", "phonopy, phonon density of states from given force constants (12 atoms): 3 s on 4 vCPUs (AMD EPYC).", "phonopy, phonon dispersion from given force constants (12 atoms): 1 s on 4 vCPUs (AMD EPYC).", "Together these used 175 vCPU-hours."]}}